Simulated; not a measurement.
{"material": "amorphous Al₆₁Hf₁₈Si₁₄Zr₇ oxide", "nominal_atomic_percent": {"Al": 22.63, "Hf": 6.68, "O": 62.89, "Si": 5.19, "Zr": 2.6}, "how_its_cells_were_made": "The learned potential PET-MAD-S 1.6 cooled 6 melts of about 99 atoms (starting temperature 2900 to 3800 K) at 65 to 84 K/ps, with its pressure corrected to DFT's, to 45% of their starting temperature, and then to 300 K in a few ps. VASP, in r²SCAN+rVV10 without spin, then relaxed each glass's atoms and volume at 0 K. Springs kept the hot anions from pairing. So fast a quench leaves more disorder than a real glass has, and the composition may really crystallise or unmix.", "cell": "Number 2 of 6. One cell's values scatter about the glass's.", "atoms_in_the_cell": {"Al": 24, "Hf": 7, "O": 64, "Si": 5, "Zr": 2}, "structure": {"method": "A learned potential's quench, last relaxed in r²SCAN+rVV10 by our DFT code.", "cubic_cell_side_angstrom": 10.543, "positions_angstrom": {"Al": [[9.44, 8.22, 1.07], [2.8, 0.99, 1.69], [5.17, 10.46, 8.58], [6.05, 5.23, 3.91], [2.92, 1.24, 6.89], [9.28, 5.42, 0.52], [4.12, 5.3, 9.14], [1.84, 0.4, 9.2], [0.1, 9.72, 7.48], [3.29, 4.39, 5.73], [6.08, 0.46, 5.48], [9.23, 7.17, 6.95], [9.25, 4.12, 3.62], [0.42, 0.12, 2.45], [6.85, 2.39, 3.01], [1.6, 6.22, 0.37], [7.13, 1.44, 10.51], [5.67, 10.24, 2.36], [0.29, 4.88, 5.69], [8.04, 0.85, 7.3], [4.54, 2.2, 9.94], [4.96, 7.8, 8.66], [9.39, 10.52, 10.18], [3.57, 8.96, 0.19]], "Hf": [[2.76, 8.28, 2.92], [7.41, 8.44, 4.09], [10.47, 2.88, 0.54], [2.11, 6.66, 7.26], [4.06, 4.35, 1.72], [6.97, 4.83, 9.43], [6.01, 7.03, 1.44]], "O": [[2.34, 7.82, 0.94], [3.59, 3.67, 9.47], [1.04, 7.82, 3.82], [6.85, 8.84, 2.06], [6.27, 2.95, 9.96], [3.72, 2.4, 1.0], [8.52, 2.47, 3.44], [7.85, 0.25, 5.5], [2.35, 5.21, 1.6], [2.06, 10.14, 2.74], [0.75, 5.1, 7.48], [5.94, 9.91, 4.1], [10.12, 9.83, 1.19], [10.38, 6.81, 0.53], [9.15, 7.79, 5.21], [5.92, 2.0, 4.52], [7.56, 4.47, 4.76], [4.7, 6.08, 2.65], [10.17, 0.04, 3.95], [8.84, 9.0, 7.56], [6.36, 8.88, 8.52], [7.65, 6.19, 0.56], [3.41, 4.97, 7.43], [5.53, 0.62, 10.14], [4.01, 7.52, 7.01], [3.73, 1.26, 8.49], [3.87, 9.23, 8.9], [5.12, 5.17, 0.23], [3.89, 7.96, 4.51], [8.47, 8.84, 10.22], [2.33, 2.88, 6.63], [10.12, 5.67, 4.1], [6.97, 6.64, 3.37], [1.81, 10.52, 7.38], [5.98, 3.89, 2.7], [5.53, 6.16, 8.58], [4.93, 7.76, 10.48], [6.87, 4.41, 7.49], [1.04, 1.7, 1.79], [0.26, 10.03, 9.24], [8.2, 6.83, 8.44], [4.31, 9.24, 1.84], [6.65, 1.13, 1.8], [10.4, 3.38, 4.88], [3.61, 3.36, 4.25], [9.88, 0.67, 6.9], [8.32, 2.61, 6.55], [9.16, 5.35, 6.47], [4.86, 5.56, 5.27], [6.32, 7.78, 5.69], [0.79, 4.55, 10.25], [2.66, 0.01, 0.18], [8.97, 1.56, 0.49], [1.97, 5.58, 5.43], [9.63, 4.3, 1.88], [6.13, 0.61, 7.24], [4.01, 0.92, 5.56], [4.15, 1.03, 2.94], [8.06, 0.63, 9.07], [2.55, 6.29, 9.29], [1.06, 2.05, 9.45], [9.17, 7.86, 2.77], [0.45, 7.86, 7.16], [8.81, 4.17, 9.91]], "Si": [[10.1, 7.28, 3.96], [4.29, 1.89, 4.27], [7.95, 4.19, 6.35], [4.81, 7.21, 5.59], [7.89, 8.41, 8.75]], "Zr": [[9.53, 1.46, 5.06], [1.79, 3.76, 8.55]]}}, "density": {"method": "The volume that VASP's r²SCAN+rVV10 gave after the learned potential's quench.", "known_error": "It was 4% from the measured density (root mean square) in 45 oxide glasses and dense films.", "g_per_cm3": 4.6}, "thermal_conductivity": {"method": "Calculated by the harmonic theory of Allen and Feldman, in r²SCAN+rVV10 without spin, by our plane-wave PAW DFT code. That relaxed the cell's atoms again at its volume, to 0.003 eV/Å, and found its force constants by perturbation theory, at 500 eV and Γ. They were interpolated to 4×4×4 wavevectors, with the long-ranged forces of the Born charges. A mode's diffusivity sums its couplings to the others by the heat flux, and we gave that sum's delta function a Gaussian's standard deviation of 1.4 meV, which is four spacings of the lower half of the modes. The modes have Bose–Einstein statistics, and the structure is frozen at every temperature. Anharmonicity, the long free paths of sound waves, any electrons' heat and a film's interfaces are left out.", "known_error": "It usually reads low, and it failed its check on films. For about 55 bulk oxide glasses at room temperature, it gave a median 0.8 of the measured value, and 0.65 to 1.1 for eight in ten. About a quarter of those were measured as diffusivities, which we multiplied by our own heat capacities. For 19 oxide and nitride films the median was 0.8 too, but that range was 0.5 to 1.6, and it predicted the changes between one laboratory's films no better than assuming none. In–Zn and In–Ga–Zn oxides read 0.45 to 0.75, and no oxide of Hf or Zr could be checked. Other temperatures are nearly unchecked, and the cold values can be much lower still, as Si₃N₄'s was at 100 K.", "cautions": ["Some of these results are doubtful; see the notes after them."], "at_300_k_w_per_m_k": 1.02, "along_x_y_and_z_at_300_k_w_per_m_k": [1.04, 0.99, 1.03], "by_temperature_w_per_m_k": {"100 K": 0.388, "150 K": 0.608, "200 K": 0.786, "250 K": 0.92, "300 K": 1.02, "400 K": 1.15, "500 K": 1.22, "600 K": 1.27}, "notes_on_the_results": {"cautions": ["In this cell, some interpolated modes away from Γ are imaginary, and are left out."]}}, "dielectric_response": {"method": "Perturbation theory in r²SCAN+rVV10 by our DFT code, on a shifted 2×2×2 mesh, with the ions' part from the harmonic modes at Γ. One soft mode can dominate that part in a cell.", "known_error": "These weren't themselves checked against measurements. In 356 oxide cells both constants were a median 2% above those of a method in VASP, whose static constant erred by about 25% against measured oxides. That one was 1.6 to 1.8 times too high for five of nine films with much La or Zr, and only 0.4 to 0.6 of the four highest measured constants, those of Nb₂O₅, SrTa₂O₆, LaLuO₃ and a bismuth borate.", "electronic_dielectric_constant": 3.13, "static_dielectric_constant": 13.2, "mean_born_charges_e": {"Al": 2.89, "Hf": 4.53, "O": -1.98, "Si": 3.31, "Zr": 4.47}}, "run_times": ["r²SCAN+rVV10 relaxation, perturbation theory with a field and Allen–Feldman sums in our DFT code (102 atoms): 480 s on 16 vCPUs (AMD EPYC)."]}